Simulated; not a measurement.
{"formula": "Sr3Fe2NbO9", "space_group": "P-3m1", "property": "band gap", "method": {"name": "HSE06, without phonons or spin–orbit coupling", "program": "dft", "known_error": "In our tests HSE06 and r²SCAN disagreed on which magnets are half-metals, as on Co₂MnSi and Co₂FeSi, and we have no test of one spin's gap against measurement."}, "notes": ["HSE06 exaggerates a metal's splitting of the spins, and can make a half-metal of one that really has no such gap, or no moments.", "The calculation keeps the crystal's symmetry, so it could miss a gap that needs orbitals or charges to order, or atoms to pair.", "The remaining notes are on the crystal's structure and ground state.", "r²SCAN+U can choose the wrong magnetic order, or give one to a crystal that really has none."], "caution": "The crystal's structure or ground state is in some doubt; see the notes after the results.", "structure": {"cell": {"a": 5.559, "c": 6.838}, "sites": [["Sr", "1a", 0, 0, 0], ["Sr", "2d", "1/3", "2/3", 0.3216], ["Fe", "2d", "1/3", "2/3", 0.8391], ["Nb", "1b", 0, 0, 0.5], ["O", "3e", 0.5, 0, 0], ["O", "6i", 0.1668, 0.8332, 0.667]], "relaxed_in": "r²SCAN+U (U = 2.5 eV on Fe)", "starting_structure": "a calculated one from the Alexandria database"}, "values": {"band_gap_eV": 0.0, "gap_of_one_spin_eV": 2.63, "sizes_of_the_largest_moments_within_atomic_spheres_μB": {"Fe": 3.81}}, "ground_state": {"method": "r²SCAN+U", "program": "dft", "energy_above_hull_meV_per_atom": 13, "band_gap_eV": 0.0, "magnetic_order": "ferromagnetic", "kind_of_order_is_decided_in_this_method": false}, "notes_on_the_results": {"notes": ["The valence and conduction bands overlap, by at least 0.51 eV.", "It is a half-metal in HSE06: the minority spin has a gap of 2.63 eV, with the Fermi level about 1.4 eV above the gap's lower edge.", "In r²SCAN+U it is a half-metal too.", "The remaining notes are on the crystal's structure and ground state.", "The magnetic order is undecided, since the lowest states are too close to rank with confidence.", "The Fe ions lie on a symmetry axis and, by a rough count from the net moment, may have their d level partly filled, and no run started from a Jahn–Teller distortion that alternates from ion to ion. So r²SCAN+U could have missed a gap that needs such a distortion, or an order of the orbitals or charges.", "The crystal comes out as a metal with its U, which suits insulators: a U favours moments, and an order of charges or orbitals that would open a gap can be missed."]}, "run_times": {"this_property": ["HSE06 single point with band energies, 2 runs (15 atoms, 100 k-points, bands at 6 k-points, spin-polarised): 3.5 to 4.3 min each on 16 vCPUs (AMD EPYC).", "PBEsol+U single point, 2 runs (15 atoms, 18 k-points, spin-polarised): 7 to 8 s each on 4 vCPUs (AMD EPYC).", "PBEsol+U search for the lowest filling of the orbitals (15 atoms, 18 k-points, spin-polarised, light settings): 35 s on 4 vCPUs (AMD EPYC).", "Together these used 2.2 vCPU-hours."]}}